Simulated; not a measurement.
{"formula": "BaCuAgAs2", "space_group": "I-4m2", "property": "plasma frequency and Fermi velocity", "method": {"name": "r²SCAN", "program": "The DFT code and BoltzTraP2 26.3.1", "known_error": "In our tests on 28 metals, its plasma frequencies missed the measured ones by 13% in the median and were mostly too high, most of all in the magnets Fe and FeSn, at 1.7 and 2.6 times the measured."}, "notes": ["BoltzTraP2 interpolated the bands from 180 irreducible k-points. The sums over the Fermi surface are at 300 K, without spin–orbit coupling. The plasma frequency is Drude's, unscreened. All electrons are taken to have one mean free path λ, which isn't calculated. Correlations that make electrons heavier are left out."], "values": {"plasma_frequency_eV": 2.61, "rms_fermi_velocity_1e5_m_per_s": 4.24, "resistivity_times_mean_free_path_1e-16_ohm_m2": 33.8, "lowest_plasma_frequency_eV": 2.56, "highest_plasma_frequency_eV": 2.71, "resistivity_times_mean_free_path_along_best_axis_1e-16_ohm_m2": 28.6, "resistivity_times_mean_free_path_along_worst_axis_1e-16_ohm_m2": 37.2}, "structure": {"cell": {"a": 4.482, "c": 10.948}, "sites": [["Ba", "2a", 0, 0, 0], ["Cu", "2c", 0, 0.5, 0.25], ["Ag", "2d", 0, 0.5, 0.75], ["As", "4e", 0, 0, 0.3762]], "relaxed_in": "r²SCAN", "starting_structure": "a calculated one from the Alexandria database"}, "ground_state": {"method": "r²SCAN", "program": "dft", "energy_above_hull_meV_per_atom": 69, "magnetic_order": "none"}, "notes_on_the_results": {"notes": ["The plasma frequency is 2.56 eV in the ab plane and 2.71 along c, with a root mean square of 2.61. On their own k-mesh, these sums have 0.32 states per eV and atom at the Fermi level.", "The resistivity times λ is 37.2 × 10⁻¹⁶ Ω m² in the ab plane and 28.6 along c, with a harmonic mean of 33.8."]}, "run_times": {"this_property": ["r²SCAN single point with band energies, 3 runs (5 atoms, 400 k-points): from 19 s (bands at 89 k-points) to 36 s (bands at 320 k-points) on 4 vCPUs (AMD EPYC), summing to 81 s.", "BoltzTraP2, band interpolation and Boltzmann transport, 2 runs (5 atoms, 4 bands): 4 s (180 irreducible k-points) and 5 s (89 irreducible k-points) on 4 vCPUs (AMD EPYC).", "Together these used 6.0 vCPU-minutes."]}}